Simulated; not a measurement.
{"formula": "BeAlSiO4(OH)", "space_group": "P2_1/c", "property": "large polarons", "method": {"name": "r²SCAN, by Fröhlich's model and Feynman's solution of it, from the band masses, the Born charges and the vibrations at Γ", "program": "dft", "known_error": "In our tests on six simple semiconductors and halides, the electrons' coupling lay within 20% of the value that follows from measurements in five (listed by Devreese, arXiv:cond-mat/0004497) and was half of it in CuCl (whose measured phonon we took from memory), and holes, edges of d or f bands and compounds of Pb, Bi or Po weren't tested."}, "notes": ["Masses are in electron masses, at the polar phonons' energy from each band edge, and α is the Fröhlich coupling. The model leaves out short-range forces, which can trap a carrier whatever its α.", "Here k is in the reciprocal vectors of the cell that is given.", "The remaining notes are on the crystal's structure and ground state.", "The gap in r²SCAN is typically 20 to 30% too narrow, by our tests."], "values": {"electron_frohlich_coupling": 1.67, "electron_polaron_binding_meV": 185, "electron_polaron_mass_m_e": 0.66, "hole_frohlich_coupling": 5.65, "hole_polaron_binding_meV": null, "hole_polaron_mass_m_e": null, "mean_longitudinal_polar_phonon_meV": 108}, "structure": {"cell": {"a": 4.632, "b": 14.328, "c": 4.778, "beta": 100.26}, "sites": [["Be", "4e", 0.043, 0.1989, 0.3262], ["Al", "4e", 0.4574, 0.555, 0.2486], ["H", "4e", 0.512, 0.2043, 0.4783], ["Si", "4e", 0.0362, 0.6004, 0.6771], ["O", "4e", 0.0261, 0.7002, 0.8434], ["O", "4e", 0.1517, 0.6229, 0.3789], ["O", "4e", 0.2631, 0.5324, 0.8815], ["O", "4e", 0.2891, 0.0532, 0.8991], ["O", "4e", 0.3789, 0.168, 0.3418]], "relaxed_in": "r²SCAN", "starting_structure": "a measured one from the Crystallography Open Database"}, "ground_state": {"method": "r²SCAN", "program": "dft", "energy_above_hull_meV_per_atom": 0, "magnetic_order": "none"}, "notes_on_the_results": {"notes": ["ε∞ is 2.74 and ε₀ is 6.51, and 1/ε∞ − 1/ε₀, as a mean over directions, is 0.211. The longitudinal polar modes that screen most lie between 66 and 139 meV.", "Electrons, at Γ: the conductivity mass is 0.48, and α uses ⟨√m⟩² = 0.48. Summed over the polar modes, α is 1.67, and with a mean phonon of 108 meV the length √(ħ/2mω) is 8.5 Å. The polaron is bound by 185 meV, and its mass is 0.66.", "Holes, at the zone-boundary point k = (0, 0, 0.5): the conductivity mass is 2.7, and α uses ⟨√m⟩² = 5.7, over 2 bands. Summed over the polar modes, α is 5.65, and with a mean phonon of 109 meV the length √(ħ/2mω) is 2.5 Å. The polaron is bound by 682 meV, and its mass is 150. With the band's anisotropy, the coupling is taken to add to the polaron's mass as α = 8.79 would in a round band. The bands' mixing, which is left out, would make the polaron heavier. By direction and band, the masses run from about 0.99 to 30 or more, so one mass stands for them only roughly. The polaron's binding and mass count as no value, since so strongly coupled a carrier may well trap itself and hop, which a large polaron's model doesn't describe."]}, "run_times": {"this_property": ["r²SCAN DFPT Γ-point phonons, permittivity and Born charges with their ground state (36 atoms, 30 k-points, further k-points of its own for the field's response): 2.2 min on 16 vCPUs (Intel Xeon).", "r²SCAN single point with band energies, 2 runs (36 atoms, 30 k-points, bands at 105 k-points): 25 to 40 s each on 16 vCPUs (Intel Xeon).", "Together these used 53 vCPU-minutes."]}}